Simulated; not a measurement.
{"series": "A molecule breaks one of a surface atom's bonds (the etchant: HF; the proton's relay: H₂O; the surface: β-Si₃N₄(0001) with 6.0 NH₂ and 6.0 NH per nm²; the site: 1; the bond: to *N (a back bond); the atom's end groups: F₂; the atom's bonds to the solid: 2; the earlier steps: 1 × HF)", "what_changes": "the reacting element", "about": "These values are gathered from the members' own records, and the series may have further members that aren't given here. A pair of members is compared in the methods that have both. The methods disagree on it if two put it in opposite orders, each by more than any stated margin, and it's otherwise too close to tell if one is within that margin. Signs are counted likewise. A percentage is null where the mean size is within the margin. Agreement between methods doesn't show that they're right.", "quantities": [{"quantity": "the barrier from the lowest earlier minimum on the surface to the saddle, in eV", "methods_and_checks": ["Plane-wave PAW DFT on slabs in the DFT code, with no zero-point terms. A learned potential proposed the structures, r²SCAN+rVV10 converged them, and any other method is a single point on those. Where 17 saddles from the same search were set against experiments, mostly for small molecules on silicon and metals, r²SCAN+rVV10's energy from the gas was off by 0.38 eV on average (70% of their mean size), and too low in 16. Against seven measured activation energies of eliminations from silanes, halodisilanes and germanes in the gas, r²SCAN+rVV10 with zero-point terms was off by 0.18 eV on average (8%), and missed our mark on the changes between like reactions (0.28 eV off, or about 100% of their mean size). On those molecules ωB97M-V (7%) and CCSD(T) (5%) met our marks. The highest step of one atom's removal didn't predict the measured activation energies of eight whole etches of Si and SiO₂, and missed our mark. Three of those, all by halogens or their atoms, had a stage for which no path to a stable product was found, and the other five were off by 0.8 eV on average (about 80%). RPBE has no dispersion term, so can put a state that dispersion binds, as it does a large adsorbed molecule, far too high. The methods' agreement is therefore also counted without it."], "members": [{"member": "Si", "note": "Its own record lists a doubt. In its adsorbed complex a proton is shared or has passed to a base.", "r²SCAN+rVV10": 1.25, "HSE06-D3(BJ)": 1.3, "rev-vdW-DF2": 1.31, "RPBE": 1.58, "ωB97M-V": 1.18}, {"member": "Ti", "note": "Its own record lists a doubt. In its adsorbed complex a proton is shared or has passed to a base.", "r²SCAN+rVV10": 0.79, "HSE06-D3(BJ)": 0.92, "rev-vdW-DF2": 0.88, "RPBE": 1.14, "ωB97M-V": 0.89}], "agreement": {"margin": 0.03, "all methods but RPBE": {"on_each_member's_sign": {"agree": 2, "disagree": 0}, "on_each_pair's_order": {"agree": 1, "disagree": 0}}, "all methods": {"on_each_member's_sign": {"agree": 2, "disagree": 0}, "on_each_pair's_order": {"agree": 1, "disagree": 0}}, "HSE06-D3(BJ) against r²SCAN+rVV10": {"on_each_member's_sign": {"agree": 2, "disagree": 0}, "on_each_pair's_order": {"agree": 1, "disagree": 0}, "mean_difference": 0.09, "mean_absolute_difference_as_percent_of_the_mean_size": 8.8, "mean_absolute_difference_in_changes_between_members_as_percent_of_their_mean_size": 17.4}, "rev-vdW-DF2 against r²SCAN+rVV10": {"on_each_member's_sign": {"agree": 2, "disagree": 0}, "on_each_pair's_order": {"agree": 1, "disagree": 0}, "mean_difference": 0.075, "mean_absolute_difference_as_percent_of_the_mean_size": 7.4, "mean_absolute_difference_in_changes_between_members_as_percent_of_their_mean_size": 6.5}, "ωB97M-V against r²SCAN+rVV10": {"on_each_member's_sign": {"agree": 2, "disagree": 0}, "on_each_pair's_order": {"agree": 1, "disagree": 0}, "mean_difference": 0.015, "mean_absolute_difference_as_percent_of_the_mean_size": 8.3, "mean_absolute_difference_in_changes_between_members_as_percent_of_their_mean_size": 37.0}, "RPBE against r²SCAN+rVV10": {"on_each_member's_sign": {"agree": 2, "disagree": 0}, "on_each_pair's_order": {"agree": 1, "disagree": 0}, "mean_difference": 0.34, "mean_absolute_difference_as_percent_of_the_mean_size": 33.3, "mean_absolute_difference_in_changes_between_members_as_percent_of_their_mean_size": 4.3}}}, {"quantity": "the largest rise on the whole way from the reactants to the products, any desorption included, in eV", "methods_and_checks": ["Plane-wave PAW DFT on slabs in the DFT code, with no zero-point terms. A learned potential proposed the structures, r²SCAN+rVV10 converged them, and any other method is a single point on those. Where 17 saddles from the same search were set against experiments, mostly for small molecules on silicon and metals, r²SCAN+rVV10's energy from the gas was off by 0.38 eV on average (70% of their mean size), and too low in 16. Against seven measured activation energies of eliminations from silanes, halodisilanes and germanes in the gas, r²SCAN+rVV10 with zero-point terms was off by 0.18 eV on average (8%), and missed our mark on the changes between like reactions (0.28 eV off, or about 100% of their mean size). On those molecules ωB97M-V (7%) and CCSD(T) (5%) met our marks. The highest step of one atom's removal didn't predict the measured activation energies of eight whole etches of Si and SiO₂, and missed our mark. Three of those, all by halogens or their atoms, had a stage for which no path to a stable product was found, and the other five were off by 0.8 eV on average (about 80%). RPBE has no dispersion term, so can put a state that dispersion binds, as it does a large adsorbed molecule, far too high. The methods' agreement is therefore also counted without it."], "members": [{"member": "Si", "note": "Its own record lists a doubt. In its adsorbed complex a proton is shared or has passed to a base.", "r²SCAN+rVV10": 1.25, "HSE06-D3(BJ)": 1.3, "rev-vdW-DF2": 1.31, "RPBE": 1.58, "ωB97M-V": 1.18}, {"member": "Ti", "note": "Its own record lists a doubt. In its adsorbed complex a proton is shared or has passed to a base.", "r²SCAN+rVV10": 0.79, "HSE06-D3(BJ)": 0.92, "rev-vdW-DF2": 0.88, "RPBE": 1.14, "ωB97M-V": 0.89}], "agreement": {"margin": 0.03, "all methods but RPBE": {"on_each_member's_sign": {"agree": 2, "disagree": 0}, "on_each_pair's_order": {"agree": 1, "disagree": 0}}, "all methods": {"on_each_member's_sign": {"agree": 2, "disagree": 0}, "on_each_pair's_order": {"agree": 1, "disagree": 0}}, "HSE06-D3(BJ) against r²SCAN+rVV10": {"on_each_member's_sign": {"agree": 2, "disagree": 0}, "on_each_pair's_order": {"agree": 1, "disagree": 0}, "mean_difference": 0.09, "mean_absolute_difference_as_percent_of_the_mean_size": 8.8, "mean_absolute_difference_in_changes_between_members_as_percent_of_their_mean_size": 17.4}, "rev-vdW-DF2 against r²SCAN+rVV10": {"on_each_member's_sign": {"agree": 2, "disagree": 0}, "on_each_pair's_order": {"agree": 1, "disagree": 0}, "mean_difference": 0.075, "mean_absolute_difference_as_percent_of_the_mean_size": 7.4, "mean_absolute_difference_in_changes_between_members_as_percent_of_their_mean_size": 6.5}, "ωB97M-V against r²SCAN+rVV10": {"on_each_member's_sign": {"agree": 2, "disagree": 0}, "on_each_pair's_order": {"agree": 1, "disagree": 0}, "mean_difference": 0.015, "mean_absolute_difference_as_percent_of_the_mean_size": 8.3, "mean_absolute_difference_in_changes_between_members_as_percent_of_their_mean_size": 37.0}, "RPBE against r²SCAN+rVV10": {"on_each_member's_sign": {"agree": 2, "disagree": 0}, "on_each_pair's_order": {"agree": 1, "disagree": 0}, "mean_difference": 0.34, "mean_absolute_difference_as_percent_of_the_mean_size": 33.3, "mean_absolute_difference_in_changes_between_members_as_percent_of_their_mean_size": 4.3}}}, {"quantity": "the saddle's energy from the gas, in eV", "methods_and_checks": ["Plane-wave PAW DFT on slabs in the DFT code, with no zero-point terms. A learned potential proposed the structures, r²SCAN+rVV10 converged them, and any other method is a single point on those. Where 17 saddles from the same search were set against experiments, mostly for small molecules on silicon and metals, r²SCAN+rVV10's energy from the gas was off by 0.38 eV on average (70% of their mean size), and too low in 16. Against seven measured activation energies of eliminations from silanes, halodisilanes and germanes in the gas, r²SCAN+rVV10 with zero-point terms was off by 0.18 eV on average (8%), and missed our mark on the changes between like reactions (0.28 eV off, or about 100% of their mean size). On those molecules ωB97M-V (7%) and CCSD(T) (5%) met our marks. The highest step of one atom's removal didn't predict the measured activation energies of eight whole etches of Si and SiO₂, and missed our mark. Three of those, all by halogens or their atoms, had a stage for which no path to a stable product was found, and the other five were off by 0.8 eV on average (about 80%). RPBE has no dispersion term, so can put a state that dispersion binds, as it does a large adsorbed molecule, far too high. The methods' agreement is therefore also counted without it."], "members": [{"member": "Si", "note": "Its own record lists a doubt. In its adsorbed complex a proton is shared or has passed to a base.", "r²SCAN+rVV10": -0.19, "HSE06-D3(BJ)": 0.04, "rev-vdW-DF2": -0.03, "RPBE": 1.03, "ωB97M-V": -0.06}, {"member": "Ti", "note": "Its own record lists a doubt. In its adsorbed complex a proton is shared or has passed to a base.", "r²SCAN+rVV10": -0.7, "HSE06-D3(BJ)": -0.38, "rev-vdW-DF2": -0.48, "RPBE": 0.53, "ωB97M-V": -0.39}], "agreement": {"margin": 0.03, "all methods but RPBE": {"on_each_member's_sign": {"agree": 1, "disagree": 1}, "on_each_pair's_order": {"agree": 1, "disagree": 0}}, "all methods": {"on_each_member's_sign": {"agree": 0, "disagree": 2}, "on_each_pair's_order": {"agree": 1, "disagree": 0}}, "HSE06-D3(BJ) against r²SCAN+rVV10": {"on_each_member's_sign": {"agree": 1, "disagree": 1}, "on_each_pair's_order": {"agree": 1, "disagree": 0}, "mean_difference": 0.275, "mean_absolute_difference_as_percent_of_the_mean_size": 61.8, "mean_absolute_difference_in_changes_between_members_as_percent_of_their_mean_size": 17.6}, "rev-vdW-DF2 against r²SCAN+rVV10": {"on_each_member's_sign": {"agree": 1, "disagree": 0, "too_close_to_tell": 1}, "on_each_pair's_order": {"agree": 1, "disagree": 0}, "mean_difference": 0.19, "mean_absolute_difference_as_percent_of_the_mean_size": 42.7, "mean_absolute_difference_in_changes_between_members_as_percent_of_their_mean_size": 11.8}, "ωB97M-V against r²SCAN+rVV10": {"on_each_member's_sign": {"agree": 2, "disagree": 0}, "on_each_pair's_order": {"agree": 1, "disagree": 0}, "mean_difference": 0.22, "mean_absolute_difference_as_percent_of_the_mean_size": 49.4, "mean_absolute_difference_in_changes_between_members_as_percent_of_their_mean_size": 35.3}, "RPBE against r²SCAN+rVV10": {"on_each_member's_sign": {"agree": 0, "disagree": 2}, "on_each_pair's_order": {"agree": 1, "disagree": 0}, "mean_difference": 1.23, "mean_absolute_difference_as_percent_of_the_mean_size": 275.3, "mean_absolute_difference_in_changes_between_members_as_percent_of_their_mean_size": 2.0}}}, {"quantity": "the adsorption energy, in eV", "methods_and_checks": ["Plane-wave PAW DFT on slabs in the DFT code, with no zero-point terms. A learned potential proposed the structures, r²SCAN+rVV10 converged them, and any other method is a single point on those. Where 17 saddles from the same search were set against experiments, mostly for small molecules on silicon and metals, r²SCAN+rVV10's energy from the gas was off by 0.38 eV on average (70% of their mean size), and too low in 16. Against seven measured activation energies of eliminations from silanes, halodisilanes and germanes in the gas, r²SCAN+rVV10 with zero-point terms was off by 0.18 eV on average (8%), and missed our mark on the changes between like reactions (0.28 eV off, or about 100% of their mean size). On those molecules ωB97M-V (7%) and CCSD(T) (5%) met our marks. The highest step of one atom's removal didn't predict the measured activation energies of eight whole etches of Si and SiO₂, and missed our mark. Three of those, all by halogens or their atoms, had a stage for which no path to a stable product was found, and the other five were off by 0.8 eV on average (about 80%). RPBE has no dispersion term, so can put a state that dispersion binds, as it does a large adsorbed molecule, far too high. The methods' agreement is therefore also counted without it."], "members": [{"member": "Si", "note": "Its own record lists a doubt. In its adsorbed complex a proton is shared or has passed to a base.", "r²SCAN+rVV10": -1.44, "HSE06-D3(BJ)": -1.26, "rev-vdW-DF2": -1.34, "RPBE": -0.55, "ωB97M-V": -1.23}, {"member": "Ti", "note": "Its own record lists a doubt. In its adsorbed complex a proton is shared or has passed to a base.", "r²SCAN+rVV10": -1.49, "HSE06-D3(BJ)": -1.29, "rev-vdW-DF2": -1.36, "RPBE": -0.61, "ωB97M-V": -1.28}], "agreement": {"margin": 0.03, "all methods but RPBE": {"on_each_member's_sign": {"agree": 2, "disagree": 0}, "on_each_pair's_order": {"agree": 0, "disagree": 0, "too_close_to_tell": 1}}, "all methods": {"on_each_member's_sign": {"agree": 2, "disagree": 0}, "on_each_pair's_order": {"agree": 0, "disagree": 0, "too_close_to_tell": 1}}, "HSE06-D3(BJ) against r²SCAN+rVV10": {"on_each_member's_sign": {"agree": 2, "disagree": 0}, "on_each_pair's_order": {"agree": 0, "disagree": 0, "too_close_to_tell": 1}, "mean_difference": 0.19, "mean_absolute_difference_as_percent_of_the_mean_size": 13.0, "mean_absolute_difference_in_changes_between_members_as_percent_of_their_mean_size": 40.0}, "rev-vdW-DF2 against r²SCAN+rVV10": {"on_each_member's_sign": {"agree": 2, "disagree": 0}, "on_each_pair's_order": {"agree": 0, "disagree": 0, "too_close_to_tell": 1}, "mean_difference": 0.115, "mean_absolute_difference_as_percent_of_the_mean_size": 7.8, "mean_absolute_difference_in_changes_between_members_as_percent_of_their_mean_size": 60.0}, "ωB97M-V against r²SCAN+rVV10": {"on_each_member's_sign": {"agree": 2, "disagree": 0}, "on_each_pair's_order": {"agree": 1, "disagree": 0}, "mean_difference": 0.21, "mean_absolute_difference_as_percent_of_the_mean_size": 14.3, "mean_absolute_difference_in_changes_between_members_as_percent_of_their_mean_size": 0.0}, "RPBE against r²SCAN+rVV10": {"on_each_member's_sign": {"agree": 2, "disagree": 0}, "on_each_pair's_order": {"agree": 1, "disagree": 0}, "mean_difference": 0.885, "mean_absolute_difference_as_percent_of_the_mean_size": 60.4, "mean_absolute_difference_in_changes_between_members_as_percent_of_their_mean_size": 20.0}}}, {"quantity": "the reaction energy, in eV", "methods_and_checks": ["Plane-wave PAW DFT on slabs in the DFT code, with no zero-point terms. A learned potential proposed the structures, r²SCAN+rVV10 converged them, and any other method is a single point on those. Where 17 saddles from the same search were set against experiments, mostly for small molecules on silicon and metals, r²SCAN+rVV10's energy from the gas was off by 0.38 eV on average (70% of their mean size), and too low in 16. Against seven measured activation energies of eliminations from silanes, halodisilanes and germanes in the gas, r²SCAN+rVV10 with zero-point terms was off by 0.18 eV on average (8%), and missed our mark on the changes between like reactions (0.28 eV off, or about 100% of their mean size). On those molecules ωB97M-V (7%) and CCSD(T) (5%) met our marks. The highest step of one atom's removal didn't predict the measured activation energies of eight whole etches of Si and SiO₂, and missed our mark. Three of those, all by halogens or their atoms, had a stage for which no path to a stable product was found, and the other five were off by 0.8 eV on average (about 80%). RPBE has no dispersion term, so can put a state that dispersion binds, as it does a large adsorbed molecule, far too high. The methods' agreement is therefore also counted without it."], "members": [{"member": "Si", "note": "Its own record lists a doubt. In its adsorbed complex a proton is shared or has passed to a base. It's to the lowest product found, which is at another bond or site than the path. The path's own is -0.74 eV in r²SCAN+rVV10. The lowest product also has Si85–N148 formed, and Si85–N99 parted, which its energy includes.", "r²SCAN+rVV10": -1.63, "HSE06-D3(BJ)": -1.41, "rev-vdW-DF2": -1.47, "RPBE": -1.49, "ωB97M-V": -1.59}, {"member": "Ti", "note": "Its own record lists a doubt. In its adsorbed complex a proton is shared or has passed to a base. It's to the lowest product found, which is at another bond or site than the path. The path's own is -0.97 eV in r²SCAN+rVV10. The lowest product also has Ti85–N148 formed, which its energy includes.", "r²SCAN+rVV10": -1.65, "HSE06-D3(BJ)": -1.45, "rev-vdW-DF2": -1.52, "RPBE": -1.4, "ωB97M-V": -1.62}], "agreement": {"margin": 0.03, "all methods but RPBE": {"on_each_member's_sign": {"agree": 2, "disagree": 0}, "on_each_pair's_order": {"agree": 0, "disagree": 0, "too_close_to_tell": 1}}, "all methods": {"on_each_member's_sign": {"agree": 2, "disagree": 0}, "on_each_pair's_order": {"agree": 0, "disagree": 1}}, "HSE06-D3(BJ) against r²SCAN+rVV10": {"on_each_member's_sign": {"agree": 2, "disagree": 0}, "on_each_pair's_order": {"agree": 0, "disagree": 0, "too_close_to_tell": 1}, "mean_difference": 0.21, "mean_absolute_difference_as_percent_of_the_mean_size": 12.8, "mean_absolute_difference_in_changes_between_members_as_percent_of_their_mean_size": null}, "rev-vdW-DF2 against r²SCAN+rVV10": {"on_each_member's_sign": {"agree": 2, "disagree": 0}, "on_each_pair's_order": {"agree": 0, "disagree": 0, "too_close_to_tell": 1}, "mean_difference": 0.145, "mean_absolute_difference_as_percent_of_the_mean_size": 8.8, "mean_absolute_difference_in_changes_between_members_as_percent_of_their_mean_size": null}, "ωB97M-V against r²SCAN+rVV10": {"on_each_member's_sign": {"agree": 2, "disagree": 0}, "on_each_pair's_order": {"agree": 0, "disagree": 0, "too_close_to_tell": 1}, "mean_difference": 0.035, "mean_absolute_difference_as_percent_of_the_mean_size": 2.1, "mean_absolute_difference_in_changes_between_members_as_percent_of_their_mean_size": null}, "RPBE against r²SCAN+rVV10": {"on_each_member's_sign": {"agree": 2, "disagree": 0}, "on_each_pair's_order": {"agree": 0, "disagree": 0, "too_close_to_tell": 1}, "mean_difference": 0.195, "mean_absolute_difference_as_percent_of_the_mean_size": 11.9, "mean_absolute_difference_in_changes_between_members_as_percent_of_their_mean_size": null}}}]}